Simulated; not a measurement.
{"material": "amorphous SiO₂/largely crystalline HfO₂ with an oxide layer of 75% Ba and 25% Rb", "family": "dipole layers between amorphous silica and largely crystalline hafnia", "design": {"dopant": "Ba", "codopant": "Rb", "share": 25}, "added_cations_1e14_per_cm2": {"Ba": 5.44, "Rb": 1.81}, "method": "Learned potentials made this structure. NEP89 quenched the two films, and PET-MAD relaxed them, and then, with every mass set to 25 u, melted the middle of the stack at 5000 K, held it at 3200 K for 4.5 ps, cooled it to 1400 K in 9 ps and then to 100 K, and relaxed it. r²SCAN at 500 eV (PAW, Γ point, dipole correction) then relaxed it for up to 12 steps, towards 0.12 eV/Å. Atoms tagged 0 stayed where the potentials put them, and those tagged 2 moved as one body. The undoped stacks' and crystalline oxides' values were calculated beforehand in the DFT code, with the same PAW files. A threshold shift is the vacuum step of a blank, which is the same stack with a layer of HfO₂, less this stack's.", "check_against_measurements": "This method missed its check: for six elements, differences between mean shifts were 0.32 V off, where 0.25 was allowed and predicting no change gives 0.44. That supports a large change's direction, and not its size. The other quantities are unchecked. No measured shift was compared for Ba. No measured shift was compared for Rb.", "limits": "There is no silicon channel, gate metal or fixed charge, and the layer was put at the interface by hand. The potentials have no explicit long-range electrostatics. PET-MAD's energies favour large dipoles more than r²SCAN's do, so it probably exaggerates differences between layers. The slab's free faces can set its gap. The melt's height is fixed by an assumed volume for each oxide, which the added thickness mostly repeats.", "note": "This is one small glass. Its step scatters from glass to glass by 0.6 to 1.2 V, depending on the layer, so only the mean of many is a prediction. A state's shares are as the DFT code divides it among the atoms, and another division would give other shares.", "zero_of_the_shifts": "The blank only adds HfO₂ to HfO₂, which should shift nothing, yet its vacuum step lies 0.26 ± 0.05 V from that of the stack with no layer, for an unknown cause. So the zero of these shifts is unsure by about that much, and those from the blank were mostly more negative than the measured ones.", "threshold_shift_of_all_cells_V": {"mean": -1.419, "standard_error": 0.091, "cells": 123, "mean_from_the_stack_with_no_layer": -1.155}, "r2SCAN": {"vacuum_step_hafnia_less_silica_eV": -0.55, "slab_gap_eV": 4.319, "highest_filled_state_shares": {"O": 0.95, "Si": 0.0, "Hf": 0.05, "Rb": 0.0, "Ba": 0.0}, "lowest_empty_state_shares": {"O": 0.56, "Si": 0.03, "Hf": 0.19, "Rb": 0.05, "Ba": 0.17}, "threshold_shift_V": -1.09, "largest_force_left_eV_per_angstrom": 0.111, "dopants": {"Ba": {"effective_coordination_number": 5.6, "oxygen_bond_angstrom": 2.703, "share_of_its_oxygens_on_Si": 0.38, "share_of_its_oxygens_on_Hf": 0.71}, "Rb": {"effective_coordination_number": 5.95, "oxygen_bond_angstrom": 2.915, "share_of_its_oxygens_on_Si": 0.69, "share_of_its_oxygens_on_Hf": 0.38}}, "Si_O_Si_bridges": 42, "oxygens_on_one_Si": 12, "O_O_bonds": 0}, "HSE06_on_that_structure": {"vacuum_step_hafnia_less_silica_eV": -0.653, "slab_gap_eV": 5.301}, "structure_from_the_learned_potentials": {"cell_angstrom": [10.5, 10.5, 30.0], "elements": "O O Si O Si O Si O O O O Si O Si O O Si O O O O O O Si O O O O Si O O O Si Si Si O O Si O O Si O Si O O Si Si O O Si O Si Si O Si Si O O O O O O O O O O O Si O O Si Si O O Hf Hf O O O Hf Hf O O O O Hf Hf O Hf O Hf Hf O O O O O O O Hf Hf O O O O O O O O O Hf Hf O O O Hf Hf O O Hf O Hf O O O O Hf O Hf Hf O Hf Hf O O O O O Hf O Hf O O O O O Rb Ba Ba Ba O O O O Ba O Rb Ba Ba", "tags": "000011001110110101010000001100001000010110110011101011110100011001001010111221221112122122212111212211112111122112121222212221112221122212121221111111111111111", "positions_angstrom": [[2.664, 7.051, 7.642], [5.564, 3.476, 8.113], [6.219, 0.589, 7.143], [2.446, 10.055, 9.053], [4.437, 4.23, 12.603], [6.046, 1.154, 10.637], [6.163, 3.412, 6.613], [1.375, 8.033, 5.609], [5.288, 8.141, 12.055], [6.757, 6.662, 10.238], [10.264, 7.186, 12.423], [8.824, 4.387, 7.431], [5.126, 5.507, 11.856], [6.123, 4.07, 15.057], [7.292, 1.156, 8.255], [1.173, 5.652, 10.778], [5.41, 6.345, 6.119], [4.1, 7.082, 9.981], [6.736, 7.254, 5.81], [0.219, 0.05, 10.175], [0.376, 8.959, 7.86], [8.032, 5.595, 8.111], [9.531, 3.603, 8.671], [0.558, 3.048, 8.693], [3.46, 4.846, 8.692], [6.916, 9.828, 6.409], [5.593, 2.815, 15.988], [8.659, 1.846, 10.513], [0.179, 8.973, 6.262], [4.008, 6.889, 5.425], [3.392, 2.081, 8.713], [5.607, 4.732, 5.795], [1.347, 4.189, 11.507], [7.649, 8.38, 6.601], [3.836, 6.4, 8.569], [9.908, 4.815, 6.29], [5.872, 1.86, 6.146], [9.438, 0.478, 11.101], [5.21, 6.528, 7.718], [1.082, 8.19, 10.325], [1.464, 8.855, 16.077], [7.77, 8.082, 8.211], [5.343, 6.952, 11.052], [9.363, 6.792, 9.977], [9.162, 8.438, 5.963], [3.307, 0.58, 8.091], [7.958, 6.819, 9.173], [1.356, 10.148, 17.073], [0.247, 8.656, 15.0], [0.934, 4.253, 6.185], [4.825, 4.64, 14.183], [4.21, 3.451, 8.977], [7.435, 0.912, 9.876], [5.234, 2.779, 12.689], [0.976, 9.437, 9.275], [4.792, 1.854, 11.395], [0.987, 2.714, 5.563], [4.58, 3.27, 10.517], [1.383, 4.032, 7.714], [1.86, 5.415, 5.551], [4.829, 0.07, 7.839], [1.168, 3.134, 10.213], [8.175, 10.054, 10.472], [2.594, 0.757, 6.636], [7.766, 3.491, 6.631], [7.571, 3.854, 14.424], [0.278, 0.039, 5.756], [2.464, 6.873, 6.022], [3.575, 0.931, 11.709], [0.528, 1.597, 7.945], [0.196, 6.929, 10.894], [1.073, 1.298, 6.415], [1.773, 3.801, 17.248], [5.727, 8.404, 16.188], [0.987, 3.779, 19.053], [2.453, 8.717, 24.154], [0.983, 8.72, 22.761], [10.338, 0.02, 20.882], [8.954, 8.728, 22.553], [2.455, 1.715, 24.154], [0.489, 7.134, 19.238], [2.652, 3.23, 20.097], [10.03, 6.936, 20.892], [1.308, 10.468, 24.575], [0.196, 3.986, 12.589], [2.454, 5.213, 24.152], [10.371, 3.466, 23.038], [0.276, 1.758, 18.9], [7.708, 5.218, 24.138], [3.752, 6.966, 24.524], [5.117, 6.967, 23.048], [4.085, 1.738, 20.353], [3.751, 10.466, 24.529], [10.029, 8.846, 18.708], [7.86, 3.814, 17.966], [6.364, 5.216, 16.283], [8.954, 1.717, 22.556], [7.823, 0.96, 19.597], [0.986, 5.216, 22.755], [5.115, 10.467, 23.051], [3.808, 5.088, 20.389], [5.063, 3.509, 20.965], [1.928, 8.488, 19.839], [2.902, 0.278, 19.519], [3.7, 8.721, 22.568], [3.827, 6.204, 16.687], [8.574, 6.898, 15.336], [5.137, 5.114, 18.837], [1.824, 6.264, 14.59], [6.229, 8.718, 22.755], [5.118, 3.466, 23.048], [8.536, 5.525, 16.812], [10.098, 3.563, 20.75], [6.232, 1.715, 22.762], [10.286, 5.088, 15.692], [10.373, 6.967, 23.037], [3.819, 8.828, 20.383], [9.004, 6.97, 24.506], [6.561, 10.465, 24.573], [7.706, 8.718, 24.14], [8.957, 5.219, 22.553], [5.525, 7.006, 17.498], [1.307, 3.467, 24.575], [9.003, 10.47, 24.516], [3.704, 1.714, 22.568], [5.002, 10.43, 20.959], [10.334, 6.752, 14.386], [2.055, 5.647, 19.468], [7.709, 1.716, 24.144], [10.369, 10.47, 23.041], [3.752, 3.463, 24.524], [9.351, 1.68, 20.414], [0.948, 10.268, 19.07], [6.232, 5.218, 22.754], [6.562, 3.471, 24.569], [1.31, 6.964, 24.569], [4.619, 6.946, 20.919], [9.002, 3.469, 24.509], [1.964, 5.643, 16.46], [3.703, 5.213, 22.568], [5.937, 3.538, 17.831], [0.985, 1.718, 22.759], [6.563, 6.969, 24.568], [2.798, 9.139, 15.206], [4.881, 8.493, 18.751], [10.117, 5.439, 18.358], [7.928, 4.279, 11.541], [7.801, 9.03, 20.194], [9.892, 2.71, 14.465], [1.908, 9.912, 12.574], [7.539, 6.811, 18.102], [5.065, 1.952, 18.641], [2.832, 4.148, 12.277], [9.92, 0.573, 12.606], [7.973, 5.216, 20.298], [1.341, 7.502, 17.08], [8.364, 9.377, 16.346], [4.311, 0.005, 16.938], [4.427, 7.328, 14.252]]}, "structure_after_r2SCAN": {"cell_angstrom": [10.5, 10.5, 30.0], "elements": "O O Si O Si O Si O O O O Si O Si O O Si O O O O O O Si O O O O Si O O O Si Si Si O O Si O O Si O Si O O Si Si O O Si O Si Si O Si Si O O O O O O O O O O O Si O O Si Si O O Hf Hf O O O Hf Hf O O O O Hf Hf O Hf O Hf Hf O O O O O O O Hf Hf O O O O O O O O O Hf Hf O O O Hf Hf O O Hf O Hf O O O O Hf O Hf Hf O Hf Hf O O O O O Hf O Hf O O O O O Rb Ba Ba Ba O O O O Ba O Rb Ba Ba", "tags": "000011001110110101010000001100001000010110110011101011110100011001001010111221221112122122212111212211112111122112121222212221112221122212121221111111111111111", "positions_angstrom": [[2.664, 7.051, 7.642], [5.564, 3.476, 8.113], [6.219, 0.589, 7.143], [2.446, 10.055, 9.053], [4.409, 4.256, 12.581], [6.022, 1.178, 10.633], [6.163, 3.412, 6.613], [1.375, 8.033, 5.609], [5.362, 8.148, 12.028], [6.762, 6.639, 10.216], [10.265, 7.224, 12.388], [8.824, 4.387, 7.431], [5.107, 5.502, 11.795], [6.094, 4.182, 15.014], [7.292, 1.156, 8.255], [1.174, 5.655, 10.755], [5.41, 6.345, 6.119], [4.107, 7.102, 9.968], [6.736, 7.254, 5.81], [0.183, 0.028, 10.167], [0.376, 8.959, 7.86], [8.032, 5.595, 8.111], [9.531, 3.603, 8.671], [0.558, 3.048, 8.693], [3.46, 4.846, 8.692], [6.916, 9.828, 6.409], [5.578, 2.94, 15.963], [8.643, 1.847, 10.494], [0.179, 8.973, 6.262], [4.008, 6.889, 5.425], [3.392, 2.081, 8.713], [5.607, 4.732, 5.795], [1.331, 4.193, 11.488], [7.649, 8.38, 6.601], [3.836, 6.4, 8.569], [9.908, 4.815, 6.29], [5.872, 1.86, 6.146], [9.409, 0.482, 11.094], [5.21, 6.528, 7.718], [1.096, 8.183, 10.304], [1.427, 9.004, 16.017], [7.77, 8.082, 8.211], [5.357, 6.954, 11.031], [9.37, 6.787, 9.96], [9.162, 8.438, 5.963], [3.307, 0.58, 8.091], [7.964, 6.817, 9.167], [1.314, 10.313, 16.994], [0.226, 8.793, 14.921], [0.934, 4.253, 6.185], [4.782, 4.716, 14.146], [4.21, 3.451, 8.977], [7.409, 0.916, 9.882], [5.189, 2.796, 12.696], [0.977, 9.438, 9.273], [4.76, 1.858, 11.404], [0.987, 2.714, 5.563], [4.557, 3.269, 10.518], [1.383, 4.032, 7.714], [1.86, 5.415, 5.551], [4.829, 0.07, 7.839], [1.174, 3.129, 10.201], [8.134, 10.06, 10.495], [2.594, 0.757, 6.636], [7.766, 3.491, 6.631], [7.522, 3.944, 14.346], [0.278, 0.039, 5.756], [2.464, 6.873, 6.022], [3.556, 0.916, 11.714], [0.528, 1.597, 7.945], [0.203, 6.933, 10.87], [1.073, 1.298, 6.415], [1.718, 3.956, 17.218], [5.678, 8.556, 16.12], [0.918, 3.978, 19.019], [2.358, 8.939, 24.087], [0.888, 8.942, 22.693], [10.26, 0.228, 20.804], [8.859, 8.95, 22.486], [2.36, 1.937, 24.086], [0.432, 7.341, 19.175], [2.576, 3.448, 20.066], [9.946, 7.159, 20.813], [1.213, 10.69, 24.508], [0.162, 3.987, 12.543], [2.359, 5.435, 24.084], [10.276, 3.688, 22.971], [0.215, 1.96, 18.836], [7.613, 5.441, 24.071], [3.657, 7.188, 24.457], [5.022, 7.19, 22.981], [4.001, 1.952, 20.294], [3.656, 10.688, 24.462], [9.971, 9.038, 18.608], [7.812, 3.979, 17.941], [6.336, 5.35, 16.211], [8.859, 1.94, 22.489], [7.757, 1.166, 19.518], [0.891, 5.438, 22.688], [5.02, 10.689, 22.984], [3.75, 5.304, 20.324], [4.992, 3.722, 20.902], [1.853, 8.703, 19.778], [2.836, 0.486, 19.438], [3.605, 8.943, 22.501], [3.804, 6.338, 16.633], [8.544, 7.042, 15.299], [5.101, 5.317, 18.785], [1.788, 6.38, 14.553], [6.135, 8.941, 22.688], [5.023, 3.689, 22.981], [8.497, 5.687, 16.789], [10.008, 3.78, 20.681], [6.137, 1.938, 22.694], [10.226, 5.201, 15.648], [10.278, 7.19, 22.97], [3.747, 9.054, 20.315], [8.91, 7.193, 24.439], [6.466, 10.688, 24.506], [7.612, 8.941, 24.073], [8.863, 5.442, 22.486], [5.474, 7.196, 17.461], [1.212, 3.69, 24.508], [8.908, 10.692, 24.449], [3.609, 1.936, 22.5], [4.919, 10.649, 20.892], [10.3, 6.869, 14.36], [2.003, 5.854, 19.377], [7.614, 1.938, 24.077], [10.274, 10.692, 22.974], [3.657, 3.685, 24.457], [9.275, 1.887, 20.337], [0.881, 10.467, 18.995], [6.137, 5.441, 22.687], [6.468, 3.693, 24.502], [1.215, 7.187, 24.502], [4.548, 7.164, 20.854], [8.907, 3.691, 24.442], [1.943, 5.79, 16.43], [3.609, 5.436, 22.5], [5.89, 3.717, 17.795], [0.891, 1.941, 22.692], [6.468, 7.192, 24.5], [2.768, 9.272, 15.152], [4.803, 8.686, 18.682], [10.055, 5.636, 18.311], [7.904, 4.291, 11.53], [7.763, 9.224, 20.11], [9.846, 2.817, 14.496], [1.805, 9.928, 12.597], [7.477, 6.999, 18.043], [4.988, 2.155, 18.589], [2.804, 4.155, 12.262], [9.893, 0.603, 12.595], [7.89, 5.438, 20.248], [1.3, 7.657, 17.008], [8.291, 9.539, 16.192], [4.256, 0.208, 16.851], [4.406, 7.435, 14.208]]}, "run_times": ["melt and quench of 2 cells with the learned potential PET-MAD, 64 runs (159 atoms): 1,761 to 6,635 s each on 4 vCPUs (AMD EPYC, Intel Xeon).", "r²SCAN relaxation, 123 runs (159 atoms): 126 to 4,817 s each on 16 vCPUs (AMD EPYC, Intel Xeon).", "HSE06 single point, 4 runs (159 atoms): 655 to 1,001 s each on 16 vCPUs (Intel Xeon)."]}